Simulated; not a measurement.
{"formula": "Ba2Cu6GaAl", "space_group": "R-3m", "property": "optical response and colour of a metal", "method": {"name": "r²SCAN", "program": "dft", "known_error": "In our tests on 21 metals, its reflectance near 633 nm missed the measured one by 4 percentage points in the median, but by 19 to 28 in copper, TiN and AuAl₂, and in an earlier test by 38 in VN."}, "notes": ["The spectrum is that of independent particles, without local fields or spin–orbit coupling. The free electrons' damping isn't calculated, but taken as 0.1 eV. The transitions between bands are smeared by 0.1 eV, and their lifetimes, which would smooth peaks and dips, are left out.", "A reflectance is a flat surface's at normal incidence, and the colour is that of its mirror reflection in daylight. They and ε are means over polarisations. The film is free-standing and has that mean ε, and the sunlight is AM1.5G. The sphere is far smaller than the wavelength, and a value for a range is a mean over photon energy.", "r²SCAN puts the filled d bands of Cu too high, so any transitions from them begin too low, in a true metal by some tenths of an eV.", "The lowest plasmon is taken as the first energy at which ε₁ rises through zero with an ε₂ under 2, or under 5 if that zero is sharp. The strongest peak of energy loss can lie far higher. Over 8 eV ε₁ often grazes zero, so the plasmon can be many eV wide, and another zero could have counted. Its energy hasn't been tested against measurement."], "values": {"unscreened_plasma_energy_of_free_electrons_eV": 3.39, "polarisation_of_plasmon_and_onset": "none, as they are those of the mean ε", "lowest_plasmon_eV": 10.39, "interband_onset_eV": null, "reflectance_percent": {"450 nm": 46, "550 nm": 62, "633 nm": 66, "650 nm": 67}, "permittivity_at_633_nm": {"ε1": -10, "ε2": 13}, "interband_ε2": {"0.5 eV": 80, "0.75 eV": 58, "1 eV": 44, "1.25 eV": 33, "1.5 eV": 26, "2 eV": 12, "3 eV": 8.1, "5 eV": 4.7}, "plasmonic_quality_−ε1/ε2_at_633_nm": 0.8, "colour_CIELAB": {"L*": 82, "a*": 0, "b*": 14, "C*": 14}, "sunlight_absorbed_by_an_opaque_piece_percent": 35, "daylight_through_a_10_nm_film_percent": 38, "width_of_hyperbolic_range_eV": 0.0, "absorption_of_a_small_sphere_in_water_um2_per_um3": {"400 to 700 nm": 27, "700 to 1350 nm": 4.4}, "mean_interband_ε2_from_800_to_2500_nm": 46}, "structure": {"cell": {"a": 6.384, "c": 17.125}, "sites": [["Ba", "6c", 0, 0, 0.2904], ["Cu", "18h", 0.1285, 0.8715, 0.1217], ["Ga", "3a", 0, 0, 0], ["Al", "3b", 0, 0, 0.5]], "relaxed_in": "r²SCAN", "starting_structure": "a calculated one from the Alexandria database"}, "ground_state": {"method": "r²SCAN", "program": "dft", "energy_above_hull_meV_per_atom": 88, "magnetic_order": "none"}, "notes_on_the_results": {"notes": ["With the transitions between bands, the lowest plasmon lies at 10.39 eV, where the mean ε₁ rises through zero and ε₂, with the free electrons' part, is 1.0.", "The mean ε₂ of the transitions between bands is already over 1 at 0.3 eV, the lowest energy that is looked at, so no onset is given. A clear window, in which it stays under 1 just above the plasmon, is looked for only where the plasmon lies under 5 eV.", "At 633 nm, depending on the polarisation, it reflects 63% across c and 72% along c, a contrast of 9 points.", "The absorption of a small sphere of it in water has no strong, clear peak between 0.5 and 5 eV, but rises to 94 μm² per μm³ by 5 eV. The sphere's plasmon needs ε₁ near −3.5 and a small ε₂."]}, "run_times": {"this_property": ["r²SCAN single point with independent-particle optics (10 atoms, 7×7×7 k-mesh, 146 bands, k·p interpolation between the k-points): 55 s on 4 vCPUs (AMD EPYC)."]}}